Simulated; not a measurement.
{"formula": "LaMnO3", "space_group": "C2/c", "property": "Bader charges", "method": {"name": "r²SCAN+U (U = 1.7 eV on Mn), with Bader's analysis of the density", "program": "our DFT code", "known_error": "In our tests on over 100 crystals, our DFT code's and VASP's mean charges of an element differed by 0.01 e in the median, and by about 0.3 e at most, in perchlorates, where our DFT code's match a calculation with all the electrons."}, "notes": ["A Bader charge is not an oxidation state: in a salt it's usually smaller, and in an alloy it also counts how the atoms share the space.", "Our own script averages the atoms' charges, and gives any maximum of the density on a bond between two like atoms of a non-metal or metalloid to those atoms.", "Electrons between the atoms, as in an electride, count as an atom's unless the density has a maximum there.", "The remaining notes are on the crystal's structure and ground state.", "r²SCAN+U can choose the wrong magnetic order, or give one to a crystal that really has none."], "caution": "The crystal's structure or ground state is in some doubt; see the notes after the results.", "structure": {"cell": {"a": 9.54, "b": 5.587, "c": 5.522, "beta": 124.75}, "sites": [["La", "4e", 0, 0.2429, 0.25], ["Mn", "4c", 0.25, 0.25, 0], ["O", "4e", 0, 0.672, 0.25], ["O", "8f", 0.2072, 0.0016, 0.697]], "relaxed_in": "r²SCAN+U (U = 1.7 eV on Mn)", "starting_structure": "a calculated one from the Open Quantum Materials Database"}, "values": {"mean_charges_e": {"La": 2.15, "Mn": 1.79, "O": -1.31}, "mean_basin_volumes_Å3": {"La": 17.6, "Mn": 7.4, "O": 11.8}}, "ground_state": {"method": "r²SCAN+U", "program": "our DFT code", "energy_above_hull_meV_per_atom": 0, "magnetic_order": "ferromagnetic"}, "notes_on_the_results": {"notes": ["The remaining notes are on the crystal's structure and ground state.", "The crystal comes out as a metal with its U, which suits insulators: a U favours moments, and an order of charges or orbitals that would open a gap can be missed.", "r²SCAN+U can leave a compound of trivalent Mn without a gap, and in another magnetic order, where the real one is an insulating antiferromagnet.", "The search for its ground state included starts in which octahedra of Mn had been given a Jahn–Teller distortion, and the lowest state came from those. Other distortions weren't searched for, so the crystal may be unstable against one.", "Its competing phases had fewer starts in their searches, so one with Mn may have a lower state too, which would raise the energy above the hull."]}, "run_times": {"this_property": ["Our DFT code, r²SCAN+U single point with Bader charges (10 atoms, 9×9×9 k-mesh, spin-polarised): 34 s on 16 vCPUs (Intel Xeon)."]}}